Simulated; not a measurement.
{"formula": "SrCa3Ni", "space_group": "Pm-3m", "property": "electric field gradients and quadrupole couplings", "method": {"name": "r²SCAN", "program": "dft", "known_error": "These runs use the DFT code's usual PAW data, as the ground state did."}, "notes": ["The gradients are for atoms at rest. Vzz is the tensor's principal value of largest size. A coupling is the size of eQVzz/h, for the isotope's tabulated quadrupole moment Q (Stone, IAEA, INDC(NDS)-0833, 2021).", "The gradients are those of the magnetic state, whose order, uneven filling of the orbitals or slight distortion can give a site a gradient or an asymmetry that the structure's symmetry forbids. Where it makes a site's atoms differ, the largest is given. An NQR line leaves out the hyperfine field of that order, which would split it.", "The remaining notes are on the crystal's structure and ground state.", "r²SCAN can give a metal moments that are too large, or that the real one lacks, and can choose the wrong order."], "values": {"sites": {"Sr": {"Vzz_1e21_V_per_m2": 0.0}, "Ca": {"Vzz_1e21_V_per_m2": -3.32, "asymmetry": 0.0, "Vzz_axis": "along ⟨100⟩ (towards a neighbouring Ni)", "isotope": "43Ca", "quadrupole_coupling_size_MHz": 3.27, "highest_NQR_line_MHz": 0.702}, "Ni": {"Vzz_1e21_V_per_m2": 0.0}}}, "structure": {"cell": {"a": 5.659}, "sites": [["Sr", "1a", 0, 0, 0], ["Ca", "3c", 0, 0.5, 0.5], ["Ni", "1b", 0.5, 0.5, 0.5]], "relaxed_in": "r²SCAN", "starting_structure": "a calculated one from the Alexandria database"}, "ground_state": {"method": "r²SCAN", "program": "dft", "energy_above_hull_meV_per_atom": null, "magnetic_order": "ferromagnetic"}, "notes_on_the_results": {"notes": ["Among the atoms of Ca, Vzz lies along 3 different directions.", "The remaining notes are on the crystal's structure and ground state.", "We don't give the energy above the hull, which is in doubt."]}, "run_times": {"this_property": ["r²SCAN single point with electric field gradients (5 atoms, 2,000 k-points, spin-polarised): 2.6 min on 4 vCPUs (Intel Xeon).", "r²SCAN single point with electric field gradients on a coarser k-mesh as a check (5 atoms, 11×11×11 k-mesh, spin-polarised): 68 s on 4 vCPUs (Intel Xeon).", "Together these used 15 vCPU-minutes."]}}